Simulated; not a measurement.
{"formula": "CoP", "space_group": "Pnma", "property": "the elastic constants, and the bulk, shear and Young's moduli", "method": {"name": "small strains, starting from the crystal as relaxed in AM05", "program": "VASP 6.6.1", "run_in": "AM05", "as_run": ["VASP strained the relaxed crystal, in AM05."], "in_general": "The cell is strained slightly along each independent direction, its atoms are relaxed, and the elastic constants are read from the stresses, in the ground state's own method and magnetic order. The moduli are Hill's means for a dense polycrystal at 0 K. They say how a perfect crystal gives at first, and nothing of when it yields or breaks. Our DFT code, VASP or ABINIT gives the forces and stresses, and our own scripts fit the constants to them. Outside our DFT code they also relax the atoms, and they correct VASP's stress for its cutoff."}, "notes": ["VASP strained the relaxed crystal, in AM05."], "structure": {"cell": {"a": 4.99, "b": 3.222, "c": 5.454}, "sites": [["Co", "4c", 0.0023, 0.25, 0.1949], ["P", "4c", 0.1888, 0.25, 0.5823]], "relaxed_in": "AM05", "starting_structure": "a measured one from the Crystallography Open Database"}, "values": {"bulk_modulus_in_GPa": 226, "shear_modulus_in_GPa": 123, "Young's_modulus_in_GPa": 313}, "notes_on_the_results": {"notes": ["Elastic constants in GPa (atoms relaxed under strains of about 2%, x along a and y in the plane of a and b): C₁₁ = 399, C₁₂ = 165, C₁₃ = 134, C₂₂ = 334, C₂₃ = 169, C₃₃ = 364, C₄₄ = 130, C₅₅ = 154, C₆₆ = 136.", "A polycrystal, by Hill's mean: bulk modulus 226 GPa, shear modulus 123 GPa, Young's modulus 313 GPa, Poisson's ratio 0.27."]}, "run_times": {"this_calculation": ["The learned potential PET-OMat, finite-difference Hessian to precondition DFT's relaxation, 6 runs (8 atoms): 12 to 13 s each on 4 vCPUs (Intel Xeon), summing to 73 s.", "VASP, AM05 relaxation in a fixed cell for the elastic constants, 6 runs (8 atoms, 3,822 k-points): from 25 min (3 steps) to 68 min (4 steps) on 16 vCPUs, summing to 4.0 h.", "Together these used 65 vCPU-hours."]}}